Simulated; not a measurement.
{"formula": "TaNb4Cu4Si4", "space_group": "I4/m", "property": "plasma frequency and Fermi velocity", "method": {"name": "r²SCAN", "program": "The DFT code and BoltzTraP2 26.3.1", "known_error": "In our tests on 28 metals, its plasma frequencies missed the measured ones by 13% in the median and were mostly too high, most of all in the magnets Fe and FeSn, at 1.7 and 2.6 times the measured."}, "notes": ["BoltzTraP2 interpolated the bands from 527 irreducible k-points. The sums over the Fermi surface are at 300 K, without spin–orbit coupling. The plasma frequency is Drude's, unscreened. All electrons are taken to have one mean free path λ, which isn't calculated. Correlations that make electrons heavier are left out."], "structure": {"cell": {"a": 10.164, "c": 3.592}, "sites": [["Ta", "2a", 0, 0, 0], ["Nb", "8h", 0.3046, 0.3705, 0], ["Cu", "8h", 0.1036, 0.581, 0], ["Si", "8h", 0.0585, 0.2534, 0]], "relaxed_in": "r²SCAN", "starting_structure": "a calculated one, made by putting other elements into a structure from the Materials Project or the Crystallography Open Database and relaxing it with the learned potential PET-OMat"}, "values": {"plasma_frequency_eV": 2.5, "rms_fermi_velocity_1e5_m_per_s": 3.57, "resistivity_times_mean_free_path_1e-16_ohm_m2": 29.1, "lowest_plasma_frequency_eV": 2.37, "highest_plasma_frequency_eV": 2.74, "resistivity_times_mean_free_path_along_best_axis_1e-16_ohm_m2": 24.8, "resistivity_times_mean_free_path_along_worst_axis_1e-16_ohm_m2": 31.9}, "ground_state": {"method": "r²SCAN", "program": "dft", "energy_above_hull_meV_per_atom": 0, "magnetic_order": "none"}, "notes_on_the_results": {"notes": ["The plasma frequency is 2.37 eV in the ab plane and 2.74 along c, with a root mean square of 2.50. On their own k-mesh, these sums have 0.27 states per eV and atom at the Fermi level.", "The resistivity times λ is 31.9 × 10⁻¹⁶ Ω m² in the ab plane and 24.8 along c, with a harmonic mean of 29.1."]}, "run_times": {"this_property": ["r²SCAN single point with band energies, 5 runs (13 atoms, 324 k-points): from 15 s (bands at 181 k-points) to 26 s (bands at 320 k-points) on 16 vCPUs (AMD EPYC), summing to 1.7 min.", "BoltzTraP2, band interpolation and Boltzmann transport, 3 runs (13 atoms, 5 bands): from 3 s (96 irreducible k-points) to 5 s (527 irreducible k-points) on 4 vCPUs (AMD EPYC), summing to 11 s.", "Together these used 28 vCPU-minutes."]}}